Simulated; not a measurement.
{"material": "Mg on GaAs(110)", "family": "semiconductors under one contact", "design": {"semiconductor": "GaAs", "face": "(110)", "contact": "Mg"}, "name": "Mg on GaAs(110)", "semiconductor": "GaAs", "semiconductor_face": "(110)", "contact": "Mg", "contact_structure": "hcp", "contact_space_group": "P6_3/mmc", "spin": "none, so any magnetic order is left out", "terminating_element": null, "segregated_element": null, "method": "Periodic cells of alternating semiconductor and contact, each with two interfaces and its own orientation of the contact, which takes the strain. The learned potential PET-MAD chose each cell's endings and arrangement. Our DFT code then relaxed all but the semiconductor's middle in r²SCAN (PAW, 480 eV). A barrier joins r²SCAN's Fermi level to the bulk's HSE06 band edges through the electrostatic potential in that middle, with spin–orbit coupling in the valence edge. It and the interface energy are means of the cell's two interfaces. The interface energy is against the bulk semiconductor and the strained contact, whose strain energy is the learned potential's, at the chemical potentials given, which are in the middle of any range that is left free, and against the pure element for any added atoms. That with no reservoir has each cell at the potentials that favour it least, of those that the two crystals allow. A relaxation has settled once its forces are under 0.12 eV/Å and the next step promises under 0.03 eV, or once they are under 0.35 eV/Å and two steps have gained under 0.03 eV.", "check_against_measurements": {"summary": "The calculated electron barriers were compared with 84 published values, for cleanly laid metals and a few silicides on 16 semiconductors, and their difference between two semiconductors under one contact was 0.42 eV off (root mean square), or 0.38 eV without two partly finished cases. Diamond, SiC, GaN and ZnO were then set aside, as their barriers had been 0.6 to 1.2 eV off in separate checks of changing the contact, and on the other eleven it was 0.30 eV off, against 0.58 eV for predicting none, with barriers that were 0.16 eV too low on average, and nearly 0.4 eV on ZnS, ZnTe and CdTe. The difference between two contacts on one III–V crystal was worse than predicting none, and so was that between two nitrides or other such compounds on Si or Ge. On Ge, counting a later comparison, six of the seven contacts that were calculated under 0.35 eV measure 0.49 to 0.60. The ordered alloys, InAs, GaSb, AlSb, AlP, BP, BAs, BeTe, CdSe, the polar faces of CdS, compound contacts on any of these but Si and Ge, hole barriers, interface energies and the effect of changing the face are unchecked.", "properties": {"electron barrier": {"bar": "missed, with an error in a change of 0.42 eV, against a bar of 0.40 and 1.50 for predicting no change, once two partly finished cases are counted", "least_change_taken_as_resolved": "0.45 eV"}}, "failed": {"a barrier's change between two contacts on one III–V crystal": "an error in a change of 0.22 eV, against a bar of 0.40 and 0.17 for predicting no change", "a barrier's change between two nitrides or other such compounds on Si or Ge": "an error in a change of 0.36 eV, against a bar of 0.40 and 0.26 for predicting no change"}}, "notes": ["arsenic's chemical potential is against its layers as r²SCAN relaxed them, which lie much further apart than in grey arsenic", "every interface is clean and at 0 K; the search lets the outer 3 to 4 Å of each crystal mix, which for a reactive metal can take up most or all of the contact, as that may be only 11 Å thick", "the search is short and can miss the lowest arrangement, and the barriers have no image lowering or band bending", "the k-mesh is shifted to leave out the zone's centre, so states at a band's very edge aren't sampled; a negative barrier means that the Fermi level lies in the band, and its size is rough", "VASP supplied the band edges' small steps from the k-mesh to the true extrema, and the spin–orbit shift"], "caution": "Some of these results are doubtful; see the notes after them.", "electron_barrier_eV": 0.53, "hole_barrier_eV": 0.69, "hse06_band_gap_eV": 1.23, "interface_energy_J_per_m2": -0.18, "interface_energy_with_no_reservoir_J_per_m2": 0.1, "values_are": "means over the cells", "cells_without_a_result": 0, "barrier_standard_error_eV": 0.07, "barrier_standard_error_is": "from the 0.14 eV by which such a contact's cells usually scatter", "chemical_potentials_against_the_elements_eV": {"Ga": -0.45, "As": -0.45, "Mg": 0.0}, "cells": [{"contact_face": "(0001)", "contact_strains_percent": [2.9, -5.5], "area_angstrom2": 68.2, "formula": "As42Ga36Mg54", "electron_barrier_eV": 0.72, "hole_barrier_eV": 0.51, "interface_energy_J_per_m2": -0.37, "rough_electron_barriers_at_the_semiconductors_upper_and_lower_faces_from_the_field_in_its_middle_eV": [0.65, 0.79], "k_mesh": [6, 2, 1], "largest_force_eV_per_angstrom": 0.056, "relaxation_settled": true, "thickest_mixed_layer_angstrom": 3.4, "contact_atoms": 54, "contact_atoms_over_3.6_angstrom_from_the_semiconductors": 27, "structure_from_the_learned_potential": {"lattice_angstrom": [[0.0, 5.671, 0.0], [-12.029, 0.0, 0.0], [-2.383, -1.996, 43.991]], "species": ["Mg", "Mg", "Mg", "Mg", "Mg", "Mg", "Mg", "Mg", "Ga", "As", "Mg", "Mg", "Mg", "Mg", "Mg", "As", "Mg", "Mg", "As", "As", "Ga", "As", "As", "As", "Ga", "Ga", "Ga", "Ga", "Ga", "Ga", "As", "As", "As", "Ga", "As", "Ga", "As", "Ga", "As", "Ga", "As", "Ga", "As", "Ga", "As", "Ga", "As", "Ga", "As", "Ga", "As", "Ga", "As", "Ga", "As", "Ga", "As", "Ga", "As", "Ga", "As", "Ga", "As", "Ga", "As", "Ga", "As", "Ga", "As", "Ga", "As", "Ga", "As", "Ga", "As", "As", "As", "As", "Ga", "Ga", "Ga", "Ga", "Ga", "Ga", "As", "As", "As", "As", "Mg", "Ga", "As", "Mg", "As", "Mg", "Mg", "Mg", "Mg", "Mg", "As", "Mg", "As", "Mg", "Mg", "Mg", "Mg", "Mg", "Mg", "Mg", "Mg", "Mg", "Mg", "Mg", "Mg", "Mg", "Mg", "Mg", "Mg", "Mg", "Mg", "Mg", "Mg", "Mg", "Mg", "Mg", "Mg", "Mg", "Mg", "Mg", "Mg", "Mg", "Mg", "Mg"], "cartesian_positions_angstrom": [[-2.674, 0.607, -16.912], [-1.14, 3.593, -16.881], [-7.102, 3.548, -17.003], [-5.628, 0.537, -16.988], [-10.135, 3.715, -16.823], [-8.646, 0.716, -16.575], [-11.717, 0.784, -16.455], [-4.121, 3.394, -16.25], [-2.008, 2.102, -14.83], [-6.208, 2.104, -14.847], [-8.597, 3.044, -14.36], [-11.589, 2.984, -14.288], [-2.008, 5.202, -13.962], [-6.014, 5.268, -13.969], [-10.074, 0.245, -13.415], [-4.02, 4.599, -12.35], [-2.098, 2.796, -12.154], [-5.938, 2.852, -12.168], [-8.08, 4.543, -12.188], [-11.984, 4.519, -12.135], [-10.033, 2.842, -11.998], [-5.992, 1.429, -10.053], [-2.023, 1.42, -10.024], [-10.013, 1.478, -9.967], [-4.011, 5.657, -10.088], [-7.99, 5.734, -9.983], [-0.014, 5.739, -9.96], [-5.996, 2.814, -8.033], [-2.023, 2.819, -8.024], [-10.019, 2.886, -7.971], [-4.012, 4.25, -8.054], [-8.004, 4.255, -8.024], [-0.008, 4.251, -8.014], [0.0, 0.0, -6.015], [-2.005, 1.418, -6.015], [-8.019, 0.0, -6.015], [-10.024, 1.418, -6.015], [-4.01, 0.0, -6.015], [-6.015, 1.418, -6.015], [-10.024, 2.835, -4.01], [0.0, 4.253, -4.01], [-6.015, 2.835, -4.01], [-8.019, 4.253, -4.01], [-2.005, 2.835, -4.01], [-4.01, 4.253, -4.01], [-8.019, 0.0, -2.005], [-10.024, 1.418, -2.005], [-4.01, 0.0, -2.005], [-6.015, 1.418, -2.005], [0.0, 0.0, -2.005], [-2.005, 1.418, -2.005], [-6.015, 2.835, 0.0], [-8.019, 4.253, 0.0], [-2.005, 2.835, 0.0], [-4.01, 4.253, 0.0], [-10.024, 2.835, 0.0], [-12.029, 4.253, 0.0], [-4.01, 0.0, 2.005], [-6.015, 1.418, 2.005], [0.0, 0.0, 2.005], [-2.005, 1.418, 2.005], [-8.019, 0.0, 2.005], [-10.024, 1.418, 2.005], [-2.005, 2.835, 4.01], [-4.01, 4.253, 4.01], [-10.024, 2.835, 4.01], [-12.029, 4.253, 4.01], [-6.015, 2.835, 4.01], [-8.019, 4.253, 4.01], [0.0, 0.0, 6.015], [-2.005, 1.418, 6.015], [-8.019, 0.0, 6.015], [-10.024, 1.418, 6.015], [-4.01, 0.0, 6.015], [-6.015, 1.418, 6.015], [-4.023, 4.243, 7.986], [-12.012, 4.258, 8.032], [-8.031, 4.233, 8.057], [-1.996, 2.88, 7.983], [-6.037, 2.812, 8.031], [-10.02, 2.802, 8.03], [-4.035, 5.716, 9.925], [-12.028, 5.726, 9.998], [-8.014, 5.677, 10.059], [-2.009, 1.481, 10.005], [-6.038, 1.429, 10.058], [-10.012, 1.424, 10.064], [-4.002, 4.41, 11.985], [-9.911, 3.047, 12.044], [-2.038, 2.835, 12.082], [-0.067, 4.517, 12.225], [-6.143, 2.879, 12.167], [-7.987, 4.792, 12.492], [-2.119, 5.862, 13.154], [-10.12, 0.264, 13.78], [-5.606, 5.35, 13.917], [-12.048, 2.812, 14.353], [-3.323, 2.66, 14.58], [-5.965, 2.162, 14.817], [-8.362, 3.346, 14.878], [-3.198, 5.23, 15.514], [-7.674, 0.407, 16.447], [-1.229, 0.952, 16.672], [-10.333, 1.698, 16.553], [-5.453, 3.966, 16.824], [-10.681, 4.541, 16.702], [-1.688, 3.735, 17.066], [-4.572, 1.153, 17.079], [-5.207, 2.615, 19.581], [-3.496, 5.239, 19.509], [-8.151, 2.886, 18.588], [-6.504, 5.51, 19.282], [-11.19, 2.703, 19.289], [-9.504, 5.729, 19.234], [-2.191, 2.364, 19.566], [-12.512, 5.423, 19.418], [-5.015, 0.83, 22.037], [-3.546, 3.622, 22.099], [-8.002, 0.99, 21.754], [-6.566, 3.803, 21.997], [-11.031, 0.903, 21.934], [-9.55, 3.757, 21.741], [-2.002, 0.798, 22.129], [-12.564, 3.697, 22.04], [-5.071, 2.601, 24.604], [-3.525, 5.451, 24.611], [-8.056, 2.585, 24.404], [-6.552, 5.521, 24.657], [-11.04, 2.661, 24.557], [-9.534, 5.415, 24.453], [-2.029, 2.697, 24.691], [-12.53, 5.487, 24.736]]}, "structure_relaxed_in_r2scan": {"lattice_angstrom": [[0.0, 5.671, 0.0], [-12.029, 0.0, 0.0], [-2.35, -2.034, 44.159]], "species": ["Mg", "Mg", "Mg", "Mg", "Mg", "Mg", "Mg", "Mg", "Ga", "As", "Mg", "Mg", "Mg", "Mg", "Mg", "As", "Mg", "Mg", "As", "As", "Ga", "As", "As", "As", "Ga", "Ga", "Ga", "Ga", "Ga", "Ga", "As", "As", "As", "Ga", "As", "Ga", "As", "Ga", "As", "Ga", "As", "Ga", "As", "Ga", "As", "Ga", "As", "Ga", "As", "Ga", "As", "Ga", "As", "Ga", "As", "Ga", "As", "Ga", "As", "Ga", "As", "Ga", "As", "Ga", "As", "Ga", "As", "Ga", "As", "Ga", "As", "Ga", "As", "Ga", "As", "As", "As", "As", "Ga", "Ga", "Ga", "Ga", "Ga", "Ga", "As", "As", "As", "As", "Mg", "Ga", "As", "Mg", "As", "Mg", "Mg", "Mg", "Mg", "Mg", "As", "Mg", "As", "Mg", "Mg", "Mg", "Mg", "Mg", "Mg", "Mg", "Mg", "Mg", "Mg", "Mg", "Mg", "Mg", "Mg", "Mg", "Mg", "Mg", "Mg", "Mg", "Mg", "Mg", "Mg", "Mg", "Mg", "Mg", "Mg", "Mg", "Mg", "Mg", "Mg", "Mg"], "cartesian_positions_angstrom": [[-2.682, 0.611, -16.946], [-1.142, 3.578, -16.934], [-7.072, 3.56, -17.003], [-5.622, 0.548, -16.983], [-10.129, 3.756, -16.813], [-8.58, 0.731, -16.522], [-11.706, 0.775, -16.438], [-4.132, 3.387, -16.229], [-1.967, 2.075, -14.813], [-6.245, 2.087, -14.792], [-8.612, 3.049, -14.35], [-11.572, 3.01, -14.28], [-2.0, 5.207, -13.92], [-6.011, 5.243, -13.974], [-10.096, 0.228, -13.434], [-4.027, 4.59, -12.337], [-2.103, 2.805, -12.14], [-5.949, 2.841, -12.157], [-8.086, 4.534, -12.183], [-11.983, 4.495, -12.103], [-10.028, 2.832, -11.99], [-5.996, 1.423, -10.038], [-2.028, 1.413, -10.014], [-10.018, 1.47, -9.953], [-4.015, 5.656, -10.086], [-7.999, 5.734, -9.988], [-0.015, 5.736, -9.956], [-6.0, 2.816, -8.033], [-2.027, 2.821, -8.027], [-10.019, 2.888, -7.968], [-4.015, 4.251, -8.048], [-8.004, 4.257, -8.025], [-0.013, 4.25, -8.009], [0.0, 0.0, -6.015], [-2.005, 1.418, -6.015], [-8.019, 0.0, -6.015], [-10.024, 1.418, -6.015], [-4.01, 0.0, -6.015], [-6.015, 1.418, -6.015], [-10.024, 2.835, -4.01], [0.0, 4.253, -4.01], [-6.015, 2.835, -4.01], [-8.019, 4.253, -4.01], [-2.005, 2.835, -4.01], [-4.01, 4.253, -4.01], [-8.019, 0.0, -2.005], [-10.024, 1.418, -2.005], [-4.01, 0.0, -2.005], [-6.015, 1.418, -2.005], [0.0, 0.0, -2.005], [-2.005, 1.418, -2.005], [-6.015, 2.835, 0.0], [-8.019, 4.253, 0.0], [-2.005, 2.835, 0.0], [-4.01, 4.253, 0.0], [-10.024, 2.835, 0.0], [-12.029, 4.253, 0.0], [-4.01, 0.0, 2.005], [-6.015, 1.418, 2.005], [0.0, 0.0, 2.005], [-2.005, 1.418, 2.005], [-8.019, 0.0, 2.005], [-10.024, 1.418, 2.005], [-2.005, 2.835, 4.01], [-4.01, 4.253, 4.01], [-10.024, 2.835, 4.01], [-12.029, 4.253, 4.01], [-6.015, 2.835, 4.01], [-8.019, 4.253, 4.01], [0.0, 0.0, 6.015], [-2.005, 1.418, 6.015], [-8.019, 0.0, 6.015], [-10.024, 1.418, 6.015], [-4.01, 0.0, 6.015], [-6.015, 1.418, 6.015], [-4.032, 4.246, 7.98], [-12.019, 4.26, 8.026], [-8.037, 4.243, 8.051], [-2.005, 2.886, 7.977], [-6.044, 2.818, 8.027], [-10.023, 2.809, 8.03], [-4.04, 5.723, 9.913], [-12.042, 5.733, 9.988], [-8.028, 5.682, 10.055], [-2.023, 1.483, 9.982], [-6.048, 1.428, 10.031], [-10.021, 1.43, 10.057], [-4.013, 4.419, 11.951], [-9.916, 3.049, 12.044], [-2.074, 2.834, 12.07], [-0.099, 4.495, 12.181], [-6.139, 2.891, 12.124], [-7.993, 4.789, 12.469], [-2.13, 5.867, 13.12], [-10.177, 0.184, 13.763], [-5.608, 5.321, 13.911], [-12.074, 2.832, 14.341], [-3.272, 2.64, 14.599], [-5.884, 2.159, 14.707], [-8.243, 3.427, 14.933], [-3.235, 5.204, 15.476], [-7.62, 0.462, 16.376], [-1.256, 0.951, 16.624], [-10.295, 1.722, 16.453], [-5.493, 3.962, 16.745], [-10.726, 4.564, 16.688], [-1.72, 3.739, 17.036], [-4.522, 1.179, 17.034], [-5.198, 2.638, 19.535], [-3.491, 5.242, 19.501], [-8.146, 2.912, 18.461], [-6.507, 5.513, 19.259], [-11.17, 2.697, 19.268], [-9.484, 5.732, 19.231], [-2.182, 2.364, 19.563], [-12.511, 5.43, 19.384], [-5.002, 0.835, 22.056], [-3.518, 3.62, 22.122], [-8.0, 0.963, 21.812], [-6.537, 3.786, 22.034], [-11.019, 0.889, 21.948], [-9.519, 3.752, 21.752], [-1.988, 0.801, 22.144], [-12.551, 3.691, 22.074], [-5.056, 2.592, 24.702], [-3.506, 5.439, 24.678], [-8.043, 2.599, 24.483], [-6.538, 5.506, 24.786], [-11.007, 2.655, 24.653], [-9.532, 5.42, 24.569], [-2.005, 2.682, 24.798], [-12.526, 5.474, 24.845]]}}, {"contact_face": "(0001)", "contact_strains_percent": [0.3, -5.9], "area_angstrom2": 90.9, "formula": "As58Ga51Mg67", "electron_barrier_eV": 0.43, "hole_barrier_eV": 0.8, "interface_energy_J_per_m2": -0.23, "rough_electron_barriers_at_the_semiconductors_upper_and_lower_faces_from_the_field_in_its_middle_eV": [0.3, 0.55], "k_mesh": [4, 2, 1], "largest_force_eV_per_angstrom": 0.053, "relaxation_settled": true, "thickest_mixed_layer_angstrom": 3.8, "contact_atoms": 67, "contact_atoms_over_3.6_angstrom_from_the_semiconductors": 33, "structure_from_the_learned_potential": {"lattice_angstrom": [[8.019, 0.0, 0.0], [0.0, 11.341, 0.0], [-1.299, 0.766, 43.902]], "species": ["Mg", "Mg", "Mg", "Mg", "Mg", "Mg", "Mg", "Mg", "Mg", "Mg", "Mg", "As", "Mg", "Mg", "Mg", "Mg", "Mg", "Mg", "Mg", "Mg", "As", "As", "Ga", "As", "As", "Mg", "Mg", "Mg", "As", "Ga", "Ga", "As", "Ga", "Ga", "As", "As", "As", "As", "As", "As", "Ga", "Ga", "Ga", "Ga", "Ga", "Ga", "Ga", "Ga", "As", "As", "As", "As", "Ga", "As", "Ga", "As", "Ga", "As", "Ga", "As", "Ga", "As", "Ga", "As", "Ga", "As", "Ga", "As", "Ga", "As", "Ga", "As", "Ga", "As", "Ga", "As", "Ga", "As", "Ga", "As", "Ga", "As", "Ga", "As", "Ga", "As", "Ga", "As", "Ga", "As", "Ga", "As", "Ga", "As", "Ga", "As", "Ga", "As", "Ga", "As", "Ga", "As", "Ga", "As", "Ga", "As", "Ga", "As", "As", "As", "As", "As", "Ga", "Ga", "Ga", "Ga", "Ga", "Ga", "Ga", "Ga", "As", "As", "As", "As", "Mg", "As", "As", "As", "Ga", "Mg", "Mg", "Mg", "Mg", "Mg", "Mg", "As", "Mg", "Mg", "Mg", "Mg", "Mg", "Ga", "As", "Mg", "Mg", "Mg", "Mg", "Mg", "Mg", "Mg", "Mg", "Mg", "Mg", "Mg", "Mg", "Mg", "Mg", "Mg", "Mg", "Mg", "Mg", "Mg", "Mg", "Mg", "Mg", "Mg", "Mg", "Mg", "Mg", "Mg", "Mg", "Mg", "Mg", "Mg", "Mg", "Mg"], "cartesian_positions_angstrom": [[4.577, 11.413, -19.012], [1.775, 10.298, -19.002], [1.161, 7.252, -18.87], [3.452, 5.212, -18.854], [6.298, 6.39, -19.133], [7.663, 1.102, -18.675], [4.002, 8.296, -18.528], [6.857, 9.341, -18.805], [2.563, 2.234, -18.702], [0.355, 4.254, -18.645], [5.538, 3.111, -18.622], [0.149, 10.54, -16.697], [5.701, 0.134, -16.324], [2.644, 11.465, -16.386], [1.973, 5.576, -16.328], [5.824, 5.493, -16.41], [7.95, 8.049, -15.971], [0.032, 3.011, -15.861], [3.971, 3.108, -15.772], [4.003, 8.929, -15.054], [6.056, 1.97, -14.362], [2.027, 7.355, -14.245], [3.961, 5.576, -14.241], [5.931, 7.315, -14.262], [2.018, 1.925, -14.357], [8.064, 11.549, -14.145], [4.056, 0.44, -13.705], [-0.039, 5.697, -14.001], [8.016, 9.955, -12.114], [1.963, 8.51, -11.996], [6.019, 2.929, -12.017], [4.017, 4.368, -12.05], [6.053, 8.5, -12.007], [2.032, 2.916, -12.024], [4.015, 9.868, -12.026], [0.018, 4.269, -11.943], [6.003, 1.402, -10.075], [2.022, 1.396, -10.077], [1.992, 7.082, -10.006], [6.04, 7.077, -10.013], [8.019, 11.325, -10.068], [4.015, 5.706, -10.001], [4.013, 11.303, -10.006], [0.008, 5.646, -9.946], [6.009, 2.819, -8.04], [2.014, 2.816, -8.042], [1.998, 8.518, -8.014], [6.027, 8.514, -8.018], [8.021, 9.942, -8.031], [4.011, 4.247, -8.028], [4.014, 9.913, -8.004], [0.003, 4.22, -7.984], [0.0, 0.0, -6.015], [6.015, 7.088, -6.015], [0.0, 5.671, -6.015], [6.015, 1.418, -6.015], [4.01, 0.0, -6.015], [2.005, 7.088, -6.015], [4.01, 5.671, -6.015], [2.005, 1.418, -6.015], [2.005, 2.835, -4.01], [0.0, 9.924, -4.01], [2.005, 8.506, -4.01], [0.0, 4.253, -4.01], [6.015, 2.835, -4.01], [4.01, 9.924, -4.01], [6.015, 8.506, -4.01], [4.01, 4.253, -4.01], [4.01, 5.671, -2.005], [2.005, 1.418, -2.005], [4.01, 11.341, -2.005], [2.005, 7.088, -2.005], [8.019, 5.671, -2.005], [6.015, 1.418, -2.005], [8.019, 11.341, -2.005], [6.015, 7.088, -2.005], [6.015, 8.506, 0.0], [4.01, 4.253, 0.0], [6.015, 2.835, 0.0], [4.01, 9.924, 0.0], [2.005, 8.506, 0.0], [0.0, 4.253, 0.0], [2.005, 2.835, 0.0], [0.0, 9.924, 0.0], [0.0, 0.0, 2.005], [6.015, 7.088, 2.005], [0.0, 5.671, 2.005], [6.015, 1.418, 2.005], [4.01, 0.0, 2.005], [2.005, 7.088, 2.005], [4.01, 5.671, 2.005], [2.005, 1.418, 2.005], [2.005, 2.835, 4.01], [0.0, 9.924, 4.01], [2.005, 8.506, 4.01], [0.0, 4.253, 4.01], [6.015, 2.835, 4.01], [4.01, 9.924, 4.01], [6.015, 8.506, 4.01], [4.01, 4.253, 4.01], [4.01, 5.671, 6.015], [2.005, 1.418, 6.015], [4.01, 0.0, 6.015], [2.005, 7.088, 6.015], [0.0, 5.671, 6.015], [6.015, 1.418, 6.015], [0.0, 0.0, 6.015], [6.015, 7.088, 6.015], [4.029, 9.866, 8.003], [0.01, 4.251, 8.021], [8.001, 9.938, 8.048], [4.007, 4.28, 8.051], [1.996, 8.533, 7.988], [2.015, 2.844, 8.001], [6.013, 2.847, 8.022], [6.025, 8.466, 8.024], [3.991, 11.25, 9.984], [0.013, 5.69, 9.996], [7.971, 11.439, 9.998], [3.995, 5.677, 10.093], [2.055, 1.436, 10.04], [2.003, 7.203, 10.068], [5.887, 1.482, 10.092], [6.02, 7.123, 10.105], [3.732, 3.086, 11.32], [0.176, 4.189, 12.008], [0.105, 10.294, 12.196], [3.952, 10.168, 12.293], [1.965, 8.606, 12.216], [6.095, 8.677, 12.214], [5.794, 5.331, 12.309], [2.277, 5.728, 12.466], [6.714, 2.101, 12.504], [2.06, 0.802, 12.725], [3.44, 3.092, 14.415], [6.148, 6.955, 14.342], [3.684, 8.203, 14.409], [7.962, 4.521, 14.637], [0.655, 7.813, 14.578], [4.454, 11.495, 14.655], [7.671, 11.092, 14.651], [6.227, 2.263, 15.144], [2.48, 5.668, 15.12], [5.084, 5.274, 16.256], [5.93, 8.62, 16.513], [1.556, 1.245, 16.512], [0.732, 9.514, 17.128], [3.628, 10.356, 17.284], [4.347, 2.156, 17.233], [6.585, 11.612, 17.286], [7.866, 6.33, 17.389], [2.172, 4.209, 17.289], [2.813, 7.375, 17.265], [7.247, 3.312, 17.462], [2.816, 9.022, 19.891], [2.073, 5.94, 19.882], [1.329, 2.819, 19.782], [0.62, 11.145, 19.699], [7.937, 8.037, 19.821], [7.193, 4.931, 20.041], [6.411, 1.847, 19.977], [5.718, 10.044, 19.692], [5.07, 6.951, 19.253], [4.279, 3.941, 19.684], [3.543, 0.782, 19.856], [3.801, 10.381, 22.499], [3.063, 7.341, 22.438], [2.348, 4.201, 22.472], [1.592, 1.142, 22.347], [0.896, 9.386, 22.42], [0.169, 6.281, 22.552], [7.45, 3.2, 22.624], [6.685, 11.423, 22.446], [5.991, 8.326, 22.19], [5.229, 5.253, 22.388], [4.545, 2.195, 22.477]]}, "structure_relaxed_in_r2scan": {"lattice_angstrom": [[8.019, 0.0, 0.0], [0.0, 11.341, 0.0], [-1.267, 0.774, 43.906]], "species": ["Mg", "Mg", "Mg", "Mg", "Mg", "Mg", "Mg", "Mg", "Mg", "Mg", "Mg", "As", "Mg", "Mg", "Mg", "Mg", "Mg", "Mg", "Mg", "Mg", "As", "As", "Ga", "As", "As", "Mg", "Mg", "Mg", "As", "Ga", "Ga", "As", "Ga", "Ga", "As", "As", "As", "As", "As", "As", "Ga", "Ga", "Ga", "Ga", "Ga", "Ga", "Ga", "Ga", "As", "As", "As", "As", "Ga", "As", "Ga", "As", "Ga", "As", "Ga", "As", "Ga", "As", "Ga", "As", "Ga", "As", "Ga", "As", "Ga", "As", "Ga", "As", "Ga", "As", "Ga", "As", "Ga", "As", "Ga", "As", "Ga", "As", "Ga", "As", "Ga", "As", "Ga", "As", "Ga", "As", "Ga", "As", "Ga", "As", "Ga", "As", "Ga", "As", "Ga", "As", "Ga", "As", "Ga", "As", "Ga", "As", "Ga", "As", "As", "As", "As", "As", "Ga", "Ga", "Ga", "Ga", "Ga", "Ga", "Ga", "Ga", "As", "As", "As", "As", "Mg", "As", "As", "As", "Ga", "Mg", "Mg", "Mg", "Mg", "Mg", "Mg", "As", "Mg", "Mg", "Mg", "Mg", "Mg", "Ga", "As", "Mg", "Mg", "Mg", "Mg", "Mg", "Mg", "Mg", "Mg", "Mg", "Mg", "Mg", "Mg", "Mg", "Mg", "Mg", "Mg", "Mg", "Mg", "Mg", "Mg", "Mg", "Mg", "Mg", "Mg", "Mg", "Mg", "Mg", "Mg", "Mg", "Mg", "Mg", "Mg", "Mg"], "cartesian_positions_angstrom": [[4.571, 11.391, -19.016], [1.762, 10.296, -18.995], [1.145, 7.246, -18.845], [3.44, 5.202, -18.834], [6.291, 6.38, -19.131], [7.636, 1.072, -18.685], [3.985, 8.29, -18.567], [6.85, 9.348, -18.799], [2.55, 2.223, -18.674], [0.333, 4.23, -18.637], [5.522, 3.091, -18.618], [0.139, 10.552, -16.675], [5.697, 0.184, -16.341], [2.638, 11.465, -16.382], [1.927, 5.576, -16.331], [5.962, 5.449, -16.398], [7.965, 8.025, -16.013], [0.035, 3.012, -15.849], [3.973, 3.105, -15.755], [4.011, 8.914, -15.186], [6.062, 1.966, -14.339], [2.056, 7.351, -14.235], [3.984, 5.598, -14.256], [5.935, 7.33, -14.264], [2.024, 1.919, -14.336], [8.068, 11.549, -14.143], [4.065, 0.404, -13.735], [-0.026, 5.711, -13.97], [8.019, 9.953, -12.103], [1.975, 8.518, -12.008], [6.016, 2.928, -12.024], [4.024, 4.378, -12.051], [6.043, 8.51, -12.022], [2.044, 2.917, -12.036], [4.013, 9.884, -11.985], [0.021, 4.259, -11.918], [6.001, 1.409, -10.067], [2.026, 1.407, -10.07], [1.995, 7.092, -10.01], [6.041, 7.088, -10.017], [8.022, 11.332, -10.077], [4.017, 5.711, -10.008], [4.013, 11.309, -9.995], [0.011, 5.659, -9.953], [6.011, 2.822, -8.043], [2.014, 2.819, -8.045], [1.999, 8.519, -8.018], [6.029, 8.516, -8.023], [8.023, 9.948, -8.03], [4.012, 4.252, -8.025], [4.015, 9.915, -7.991], [0.004, 4.227, -7.982], [0.0, 0.0, -6.015], [6.015, 7.088, -6.015], [0.0, 5.671, -6.015], [6.015, 1.418, -6.015], [4.01, 0.0, -6.015], [2.005, 7.088, -6.015], [4.01, 5.671, -6.015], [2.005, 1.418, -6.015], [2.005, 2.835, -4.01], [0.0, 9.924, -4.01], [2.005, 8.506, -4.01], [0.0, 4.253, -4.01], [6.015, 2.835, -4.01], [4.01, 9.924, -4.01], [6.015, 8.506, -4.01], [4.01, 4.253, -4.01], [4.01, 5.671, -2.005], [2.005, 1.418, -2.005], [4.01, 11.341, -2.005], [2.005, 7.088, -2.005], [8.019, 5.671, -2.005], [6.015, 1.418, -2.005], [8.019, 11.341, -2.005], [6.015, 7.088, -2.005], [6.015, 8.506, 0.0], [4.01, 4.253, 0.0], [6.015, 2.835, 0.0], [4.01, 9.924, 0.0], [2.005, 8.506, 0.0], [0.0, 4.253, 0.0], [2.005, 2.835, 0.0], [0.0, 9.924, 0.0], [0.0, 0.0, 2.005], [6.015, 7.088, 2.005], [0.0, 5.671, 2.005], [6.015, 1.418, 2.005], [4.01, 0.0, 2.005], [2.005, 7.088, 2.005], [4.01, 5.671, 2.005], [2.005, 1.418, 2.005], [2.005, 2.835, 4.01], [0.0, 9.924, 4.01], [2.005, 8.506, 4.01], [0.0, 4.253, 4.01], [6.015, 2.835, 4.01], [4.01, 9.924, 4.01], [6.015, 8.506, 4.01], [4.01, 4.253, 4.01], [4.01, 5.671, 6.015], [2.005, 1.418, 6.015], [4.01, 0.0, 6.015], [2.005, 7.088, 6.015], [0.0, 5.671, 6.015], [6.015, 1.418, 6.015], [0.0, 0.0, 6.015], [6.015, 7.088, 6.015], [4.03, 9.876, 7.995], [0.01, 4.259, 8.023], [8.001, 9.951, 8.04], [3.999, 4.293, 8.031], [1.994, 8.537, 7.991], [2.018, 2.847, 8.005], [6.004, 2.859, 8.023], [6.026, 8.472, 8.027], [3.996, 11.26, 9.988], [0.002, 5.684, 10.024], [7.973, 11.448, 9.998], [3.978, 5.671, 10.104], [2.058, 1.44, 10.022], [1.987, 7.208, 10.055], [5.894, 1.494, 10.066], [6.012, 7.117, 10.082], [3.692, 3.072, 11.365], [0.195, 4.178, 11.991], [0.088, 10.266, 12.149], [3.947, 10.178, 12.267], [1.957, 8.616, 12.231], [6.076, 8.649, 12.208], [5.746, 5.253, 12.355], [2.252, 5.737, 12.491], [6.639, 2.15, 12.518], [2.027, 0.813, 12.794], [3.53, 3.129, 14.401], [6.139, 6.92, 14.322], [3.675, 8.219, 14.45], [7.925, 4.545, 14.656], [0.631, 7.828, 14.608], [4.432, 11.475, 14.648], [7.641, 11.033, 14.61], [6.273, 2.251, 15.159], [2.452, 5.686, 15.118], [5.113, 5.271, 16.325], [5.944, 8.579, 16.523], [1.555, 1.243, 16.442], [0.749, 9.507, 17.114], [3.632, 10.339, 17.273], [4.365, 2.152, 17.218], [6.598, 11.591, 17.289], [7.886, 6.328, 17.411], [2.189, 4.212, 17.297], [2.833, 7.339, 17.278], [7.286, 3.301, 17.479], [2.793, 9.034, 19.894], [2.052, 5.939, 19.891], [1.302, 2.808, 19.79], [0.6, 11.148, 19.676], [7.931, 8.042, 19.842], [7.171, 4.923, 20.065], [6.394, 1.832, 19.999], [5.7, 10.046, 19.722], [5.074, 6.942, 19.283], [4.264, 3.924, 19.682], [3.512, 0.782, 19.844], [3.835, 10.384, 22.49], [3.095, 7.346, 22.449], [2.361, 4.189, 22.495], [1.614, 1.121, 22.335], [0.929, 9.39, 22.433], [0.188, 6.271, 22.575], [7.475, 3.18, 22.63], [6.722, 11.418, 22.454], [6.03, 8.33, 22.208], [5.241, 5.248, 22.376], [4.564, 2.188, 22.47]]}}, {"contact_face": "(0001)", "contact_strains_percent": [2.9, 0.8], "area_angstrom2": 91.0, "formula": "As53Ga46Mg69", "electron_barrier_eV": 0.51, "hole_barrier_eV": 0.71, "interface_energy_J_per_m2": -0.1, "k_mesh": [6, 2, 1], "largest_force_eV_per_angstrom": 0.081, "relaxation_settled": true, "thickest_mixed_layer_angstrom": 2.9, "contact_atoms": 69, "contact_atoms_over_3.6_angstrom_from_the_semiconductors": 42, "structure_from_the_learned_potential": {"lattice_angstrom": [[0.0, 5.671, 0.0], [-16.039, 0.0, 0.0], [-2.789, -0.19, 42.402]], "species": ["Mg", "Mg", "Mg", "Mg", "Mg", "Mg", "Mg", "Mg", "Mg", "Mg", "As", "Mg", "Mg", "Mg", "Mg", "Mg", "Mg", "Mg", "As", "As", "As", "Mg", "Mg", "As", "As", "As", "As", "Ga", "Ga", "Ga", "Ga", "Ga", "Ga", "Ga", "Ga", "As", "As", "As", "As", "Ga", "As", "Ga", "As", "Ga", "As", "Ga", "As", "Ga", "As", "Ga", "As", "Ga", "As", "Ga", "As", "Ga", "As", "Ga", "As", "Ga", "As", "Ga", "As", "Ga", "As", "Ga", "As", "Ga", "As", "Ga", "As", "Ga", "As", "Ga", "As", "Ga", "As", "Ga", "As", "Ga", "As", "Ga", "As", "Ga", "As", "Ga", "As", "Ga", "As", "Ga", "As", "Ga", "As", "Ga", "As", "As", "As", "As", "As", "Ga", "Ga", "Ga", "Ga", "Ga", "Ga", "Ga", "Ga", "As", "As", "As", "As", "Mg", "As", "Mg", "Ga", "Ga", "As", "As", "As", "Mg", "Mg", "Mg", "Mg", "Mg", "Mg", "Mg", "Mg", "As", "Mg", "Mg", "Mg", "Mg", "Mg", "Mg", "Mg", "Mg", "Mg", "Mg", "Mg", "Mg", "Mg", "Mg", "Mg", "Mg", "Mg", "Mg", "Mg", "Mg", "Mg", "Mg", "Mg", "Mg", "Mg", "Mg", "Mg", "Mg", "Mg", "Mg", "Mg", "Mg", "Mg", "Mg", "Mg", "Mg", "Mg", "Mg", "Mg", "Mg"], "cartesian_positions_angstrom": [[-2.487, 4.538, -15.626], [-12.023, 4.532, -15.668], [-5.623, 4.52, -15.701], [-13.692, 1.668, -15.466], [-0.894, 1.805, -15.326], [-10.407, 1.711, -15.366], [-7.177, 1.802, -15.352], [-4.04, 1.698, -15.309], [-8.779, 4.688, -14.98], [-15.314, 4.665, -14.992], [-12.204, 2.948, -13.518], [-12.02, 0.274, -13.066], [-6.02, 5.84, -13.052], [-1.98, 5.897, -12.969], [-15.131, 1.547, -12.717], [-8.813, 1.422, -12.684], [-1.967, 2.973, -12.341], [-5.997, 2.923, -12.346], [-15.849, 4.497, -12.23], [-8.182, 4.418, -12.22], [-4.002, 4.516, -12.141], [-10.558, 3.67, -11.522], [-13.547, 3.766, -11.347], [-6.009, 1.454, -10.13], [-2.013, 1.474, -10.132], [-10.028, 1.476, -10.105], [-14.005, 1.467, -10.091], [-11.993, 5.674, -10.074], [-7.982, 5.672, -9.986], [-0.034, 5.713, -9.978], [-4.009, 5.69, -9.971], [-6.008, 2.809, -8.05], [-2.008, 2.82, -8.044], [-14.03, 2.838, -8.0], [-10.019, 2.836, -8.005], [-16.036, 4.244, -8.025], [-8.016, 4.238, -8.018], [-4.009, 4.239, -8.012], [-12.022, 4.271, -8.023], [-12.029, 0.0, -6.015], [-14.034, 1.418, -6.015], [-8.019, 0.0, -6.015], [-10.024, 1.418, -6.015], [-4.01, 0.0, -6.015], [-6.015, 1.418, -6.015], [0.0, 0.0, -6.015], [-2.005, 1.418, -6.015], [-10.024, 2.835, -4.01], [-12.029, 4.253, -4.01], [-6.015, 2.835, -4.01], [-8.019, 4.253, -4.01], [-2.005, 2.835, -4.01], [-4.01, 4.253, -4.01], [-14.034, 2.835, -4.01], [0.0, 4.253, -4.01], [-8.019, 0.0, -2.005], [-10.024, 1.418, -2.005], [-4.01, 0.0, -2.005], [-6.015, 1.418, -2.005], [0.0, 0.0, -2.005], [-2.005, 1.418, -2.005], [-12.029, 0.0, -2.005], [-14.034, 1.418, -2.005], [-6.015, 2.835, 0.0], [-8.019, 4.253, 0.0], [-2.005, 2.835, 0.0], [-4.01, 4.253, 0.0], [-14.034, 2.835, 0.0], [0.0, 4.253, 0.0], [-10.024, 2.835, 0.0], [-12.029, 4.253, 0.0], [-4.01, 0.0, 2.005], [-6.015, 1.418, 2.005], [0.0, 0.0, 2.005], [-2.005, 1.418, 2.005], [-12.029, 0.0, 2.005], [-14.034, 1.418, 2.005], [-8.019, 0.0, 2.005], [-10.024, 1.418, 2.005], [-2.005, 2.835, 4.01], [-4.01, 4.253, 4.01], [-14.034, 2.835, 4.01], [0.0, 4.253, 4.01], [-10.024, 2.835, 4.01], [-12.029, 4.253, 4.01], [-6.015, 2.835, 4.01], [-8.019, 4.253, 4.01], [0.0, 0.0, 6.015], [-2.005, 1.418, 6.015], [-12.029, 0.0, 6.015], [-14.034, 1.418, 6.015], [-8.019, 0.0, 6.015], [-10.024, 1.418, 6.015], [-4.01, 0.0, 6.015], [-6.015, 1.418, 6.015], [-8.022, 4.269, 8.018], [-12.036, 4.243, 8.025], [-4.001, 4.256, 8.056], [-0.011, 4.228, 8.06], [-10.026, 2.871, 7.978], [-6.01, 2.875, 7.985], [-14.045, 2.811, 8.008], [-2.009, 2.794, 8.048], [-8.031, 5.723, 9.982], [-11.995, 5.706, 9.989], [-4.035, 5.694, 10.057], [-0.013, 5.679, 10.06], [-6.026, 1.47, 9.994], [-10.022, 1.485, 9.995], [-14.028, 1.384, 9.99], [-2.017, 1.415, 10.095], [-13.984, 3.113, 11.811], [-8.05, 4.429, 12.121], [-2.017, 3.004, 12.095], [-6.134, 2.702, 12.106], [-10.008, 2.702, 12.135], [-11.856, 4.585, 12.247], [-4.207, 4.557, 12.293], [-16.012, 4.715, 12.426], [-6.229, 5.707, 13.802], [-9.945, 5.734, 13.783], [-13.858, 5.759, 13.852], [-2.152, 5.387, 13.965], [-11.937, 2.656, 14.204], [-8.125, 2.656, 14.22], [-15.432, 2.849, 14.398], [-4.674, 2.792, 14.386], [-2.031, 2.274, 14.759], [-8.44, 4.623, 16.574], [-10.034, 1.75, 16.584], [-11.615, 4.613, 16.59], [-13.334, 1.63, 16.653], [-6.734, 1.63, 16.667], [-5.301, 4.446, 16.762], [-0.44, 1.299, 16.805], [-1.997, 4.148, 16.856], [-3.6, 1.314, 16.809], [-14.743, 4.443, 16.812], [-5.189, 2.532, 19.278], [-3.607, 5.288, 19.347], [-8.417, 2.641, 19.18], [-6.83, 5.429, 19.253], [-11.651, 2.647, 19.202], [-10.03, 5.48, 19.203], [-14.868, 2.519, 19.286], [-13.218, 5.439, 19.289], [-2.008, 2.42, 19.373], [-0.41, 5.286, 19.362], [-5.238, 4.398, 21.854], [-3.626, 1.54, 21.882], [-8.454, 4.446, 21.791], [-6.848, 1.595, 21.792], [-11.62, 4.428, 21.84], [-10.049, 1.614, 21.791], [-14.814, 4.399, 21.865], [-13.206, 1.597, 21.841], [-2.02, 4.355, 21.906], [-0.403, 1.543, 21.884], [-5.244, 2.502, 24.388], [-3.586, 5.407, 24.459], [-8.43, 2.515, 24.329], [-6.833, 5.403, 24.328], [-11.632, 2.651, 24.532], [-10.076, 5.453, 24.402], [-14.838, 2.476, 24.364], [-13.204, 5.413, 24.401], [-2.035, 2.599, 24.539], [-0.435, 5.351, 24.409]]}, "structure_relaxed_in_r2scan": {"lattice_angstrom": [[0.0, 5.671, 0.0], [-16.039, 0.0, 0.0], [-2.787, -0.193, 42.586]], "species": ["Mg", "Mg", "Mg", "Mg", "Mg", "Mg", "Mg", "Mg", "Mg", "Mg", "As", "Mg", "Mg", "Mg", "Mg", "Mg", "Mg", "Mg", "As", "As", "As", "Mg", "Mg", "As", "As", "As", "As", "Ga", "Ga", "Ga", "Ga", "Ga", "Ga", "Ga", "Ga", "As", "As", "As", "As", "Ga", "As", "Ga", "As", "Ga", "As", "Ga", "As", "Ga", "As", "Ga", "As", "Ga", "As", "Ga", "As", "Ga", "As", "Ga", "As", "Ga", "As", "Ga", "As", "Ga", "As", "Ga", "As", "Ga", "As", "Ga", "As", "Ga", "As", "Ga", "As", "Ga", "As", "Ga", "As", "Ga", "As", "Ga", "As", "Ga", "As", "Ga", "As", "Ga", "As", "Ga", "As", "Ga", "As", "Ga", "As", "As", "As", "As", "As", "Ga", "Ga", "Ga", "Ga", "Ga", "Ga", "Ga", "Ga", "As", "As", "As", "As", "Mg", "As", "Mg", "Ga", "Ga", "As", "As", "As", "Mg", "Mg", "Mg", "Mg", "Mg", "Mg", "Mg", "Mg", "As", "Mg", "Mg", "Mg", "Mg", "Mg", "Mg", "Mg", "Mg", "Mg", "Mg", "Mg", "Mg", "Mg", "Mg", "Mg", "Mg", "Mg", "Mg", "Mg", "Mg", "Mg", "Mg", "Mg", "Mg", "Mg", "Mg", "Mg", "Mg", "Mg", "Mg", "Mg", "Mg", "Mg", "Mg", "Mg", "Mg", "Mg", "Mg", "Mg", "Mg"], "cartesian_positions_angstrom": [[-2.506, 4.542, -15.702], [-12.026, 4.6, -15.672], [-5.628, 4.53, -15.794], [-13.709, 1.67, -15.461], [-0.906, 1.831, -15.323], [-10.388, 1.748, -15.37], [-7.173, 1.83, -15.334], [-4.06, 1.688, -15.407], [-8.797, 4.703, -14.947], [-15.27, 4.681, -14.948], [-12.196, 2.979, -13.588], [-12.016, 0.32, -13.118], [-6.034, 5.779, -13.16], [-1.966, 5.837, -13.075], [-15.194, 1.502, -12.734], [-8.759, 1.396, -12.694], [-1.984, 2.941, -12.266], [-5.984, 2.879, -12.292], [-15.867, 4.465, -12.141], [-8.154, 4.397, -12.133], [-4.003, 4.526, -12.107], [-10.549, 3.654, -11.58], [-13.54, 3.723, -11.397], [-6.002, 1.456, -10.059], [-2.023, 1.46, -10.065], [-10.029, 1.481, -10.105], [-14.018, 1.464, -10.087], [-12.003, 5.663, -10.123], [-7.975, 5.675, -9.973], [-0.042, 5.702, -9.96], [-4.016, 5.678, -9.956], [-6.012, 2.816, -8.033], [-2.007, 2.824, -8.032], [-14.019, 2.838, -8.014], [-10.03, 2.837, -8.02], [-16.032, 4.242, -8.003], [-8.023, 4.242, -8.001], [-4.01, 4.234, -7.989], [-12.023, 4.283, -8.032], [-12.029, 0.0, -6.015], [-14.034, 1.418, -6.015], [-8.019, 0.0, -6.015], [-10.024, 1.418, -6.015], [-4.01, 0.0, -6.015], [-6.015, 1.418, -6.015], [0.0, 0.0, -6.015], [-2.005, 1.418, -6.015], [-10.024, 2.835, -4.01], [-12.029, 4.253, -4.01], [-6.015, 2.835, -4.01], [-8.019, 4.253, -4.01], [-2.005, 2.835, -4.01], [-4.01, 4.253, -4.01], [-14.034, 2.835, -4.01], [0.0, 4.253, -4.01], [-8.019, 0.0, -2.005], [-10.024, 1.418, -2.005], [-4.01, 0.0, -2.005], [-6.015, 1.418, -2.005], [0.0, 0.0, -2.005], [-2.005, 1.418, -2.005], [-12.029, 0.0, -2.005], [-14.034, 1.418, -2.005], [-6.015, 2.835, 0.0], [-8.019, 4.253, 0.0], [-2.005, 2.835, 0.0], [-4.01, 4.253, 0.0], [-14.034, 2.835, 0.0], [0.0, 4.253, 0.0], [-10.024, 2.835, 0.0], [-12.029, 4.253, 0.0], [-4.01, 0.0, 2.005], [-6.015, 1.418, 2.005], [0.0, 0.0, 2.005], [-2.005, 1.418, 2.005], [-12.029, 0.0, 2.005], [-14.034, 1.418, 2.005], [-8.019, 0.0, 2.005], [-10.024, 1.418, 2.005], [-2.005, 2.835, 4.01], [-4.01, 4.253, 4.01], [-14.034, 2.835, 4.01], [0.0, 4.253, 4.01], [-10.024, 2.835, 4.01], [-12.029, 4.253, 4.01], [-6.015, 2.835, 4.01], [-8.019, 4.253, 4.01], [0.0, 0.0, 6.015], [-2.005, 1.418, 6.015], [-12.029, 0.0, 6.015], [-14.034, 1.418, 6.015], [-8.019, 0.0, 6.015], [-10.024, 1.418, 6.015], [-4.01, 0.0, 6.015], [-6.015, 1.418, 6.015], [-8.017, 4.266, 7.999], [-12.036, 4.248, 8.014], [-3.998, 4.263, 8.037], [-0.008, 4.243, 8.052], [-10.024, 2.872, 7.977], [-6.005, 2.874, 7.984], [-14.044, 2.822, 8.004], [-2.007, 2.808, 8.041], [-8.026, 5.718, 9.97], [-11.995, 5.71, 9.986], [-4.028, 5.699, 10.046], [-0.008, 5.7, 10.059], [-6.019, 1.466, 9.971], [-10.018, 1.482, 9.974], [-14.023, 1.396, 9.969], [-2.015, 1.426, 10.058], [-13.982, 3.115, 11.812], [-8.039, 4.399, 12.074], [-2.008, 3.019, 12.061], [-6.109, 2.709, 12.085], [-10.003, 2.696, 12.122], [-11.833, 4.578, 12.221], [-4.189, 4.57, 12.261], [-16.017, 4.717, 12.39], [-6.23, 5.715, 13.778], [-9.925, 5.762, 13.745], [-13.854, 5.749, 13.828], [-2.141, 5.368, 13.982], [-11.964, 2.649, 14.168], [-8.1, 2.684, 14.203], [-15.425, 2.856, 14.383], [-4.662, 2.813, 14.363], [-2.023, 2.28, 14.682], [-8.447, 4.63, 16.532], [-10.052, 1.759, 16.56], [-11.605, 4.611, 16.551], [-13.344, 1.638, 16.639], [-6.728, 1.64, 16.639], [-5.299, 4.461, 16.7], [-0.475, 1.271, 16.746], [-2.024, 4.147, 16.818], [-3.566, 1.272, 16.731], [-14.778, 4.452, 16.79], [-5.18, 2.513, 19.262], [-3.621, 5.292, 19.332], [-8.432, 2.601, 19.176], [-6.843, 5.401, 19.216], [-11.646, 2.613, 19.228], [-10.033, 5.467, 19.186], [-14.87, 2.505, 19.31], [-13.218, 5.42, 19.305], [-2.021, 2.424, 19.364], [-0.415, 5.292, 19.363], [-5.219, 4.392, 21.861], [-3.615, 1.533, 21.925], [-8.457, 4.431, 21.787], [-6.839, 1.594, 21.816], [-11.639, 4.421, 21.875], [-10.047, 1.597, 21.824], [-14.831, 4.413, 21.951], [-13.208, 1.595, 21.886], [-2.01, 4.352, 21.963], [-0.414, 1.549, 21.94], [-5.236, 2.503, 24.443], [-3.587, 5.374, 24.52], [-8.439, 2.519, 24.4], [-6.848, 5.392, 24.367], [-11.628, 2.632, 24.635], [-10.077, 5.436, 24.454], [-14.849, 2.474, 24.477], [-13.175, 5.409, 24.524], [-2.021, 2.588, 24.639], [-0.445, 5.353, 24.523]]}}, {"contact_face": "(10-11)", "contact_strains_percent": [0.8, -2.9], "area_angstrom2": 90.9, "formula": "As52Ga46Mg55", "electron_barrier_eV": 0.47, "hole_barrier_eV": 0.75, "interface_energy_J_per_m2": -0.04, "rough_electron_barriers_at_the_semiconductors_upper_and_lower_faces_from_the_field_in_its_middle_eV": [0.64, 0.3], "k_mesh": [4, 4, 1], "largest_force_eV_per_angstrom": 0.08, "relaxation_settled": true, "thickest_mixed_layer_angstrom": 2.8, "contact_atoms": 55, "contact_atoms_over_3.6_angstrom_from_the_semiconductors": 21, "structure_from_the_learned_potential": {"lattice_angstrom": [[8.019, 5.671, 0.0], [-8.019, 5.671, 0.0], [5.498, -1.04, 37.854]], "species": ["Mg", "Mg", "Mg", "Mg", "Mg", "Mg", "Mg", "Mg", "Mg", "Mg", "As", "Mg", "As", "Ga", "As", "As", "Mg", "Mg", "Mg", "Mg", "Mg", "As", "As", "As", "As", "Ga", "Ga", "Ga", "Ga", "Ga", "Ga", "Ga", "Ga", "As", "As", "As", "As", "Ga", "As", "Ga", "As", "Ga", "As", "Ga", "As", "Ga", "As", "Ga", "As", "Ga", "As", "Ga", "As", "Ga", "As", "Ga", "As", "Ga", "As", "Ga", "As", "Ga", "As", "Ga", "As", "Ga", "As", "Ga", "As", "Ga", "As", "Ga", "As", "Ga", "As", "Ga", "As", "Ga", "As", "Ga", "As", "Ga", "As", "Ga", "As", "Ga", "As", "Ga", "As", "Ga", "As", "Ga", "As", "As", "As", "As", "As", "Ga", "Ga", "Ga", "Ga", "Ga", "Ga", "Ga", "Ga", "As", "As", "As", "As", "Mg", "Mg", "As", "As", "Mg", "Mg", "Mg", "Mg", "Mg", "Mg", "As", "As", "Mg", "Ga", "Mg", "Mg", "Mg", "Mg", "Mg", "Mg", "Mg", "Mg", "Mg", "Mg", "Mg", "Mg", "Mg", "Mg", "Mg", "Mg", "Mg", "Mg", "Mg", "Mg", "Mg", "Mg", "Mg", "Mg", "Mg", "Mg", "Mg", "Mg", "Mg", "Mg"], "cartesian_positions_angstrom": [[-3.837, 6.049, -14.804], [2.412, 6.296, -14.977], [-7.397, 6.015, -14.997], [-0.785, 6.183, -14.958], [0.74, 3.694, -14.794], [4.068, 3.66, -14.722], [5.666, 6.223, -14.65], [-0.735, 9.083, -14.778], [-2.293, 3.512, -14.315], [2.406, 9.171, -14.487], [2.327, 1.902, -13.882], [-2.304, 7.944, -12.469], [-4.146, 4.494, -12.42], [-0.433, 10.301, -12.411], [4.756, 4.794, -12.285], [0.095, 4.705, -12.308], [3.967, 7.484, -12.232], [-0.124, 1.815, -12.305], [0.771, 7.514, -12.468], [2.442, 3.555, -11.834], [-2.047, 4.052, -10.998], [-2.011, 7.022, -10.073], [2.082, 7.176, -10.118], [-6.108, 7.245, -10.114], [6.045, 7.248, -10.052], [-4.195, 5.746, -10.133], [-0.016, 11.271, -10.124], [4.1, 5.681, -9.94], [0.116, 5.718, -9.938], [-1.987, 8.449, -8.046], [2.013, 8.514, -8.023], [1.999, 2.797, -8.007], [-2.024, 2.867, -7.967], [-4.042, 4.294, -8.088], [-0.007, 9.921, -8.067], [4.031, 4.204, -8.014], [0.023, 4.237, -7.998], [-4.01, 5.671, -6.015], [2.005, 7.088, -6.015], [0.0, 0.0, -6.015], [-2.005, 7.088, -6.015], [0.0, 5.671, -6.015], [-2.005, 1.418, -6.015], [4.01, 5.671, -6.015], [2.005, 1.418, -6.015], [-2.005, 8.506, -4.01], [-4.01, 4.253, -4.01], [2.005, 2.835, -4.01], [0.0, 9.924, -4.01], [2.005, 8.506, -4.01], [0.0, 4.253, -4.01], [-2.005, 2.835, -4.01], [4.01, 4.253, -4.01], [-8.019, 5.671, -2.005], [-2.005, 7.088, -2.005], [4.01, 5.671, -2.005], [2.005, 1.418, -2.005], [-4.01, 5.671, -2.005], [2.005, 7.088, -2.005], [0.0, 5.671, -2.005], [6.015, 7.088, -2.005], [2.005, 2.835, 0.0], [0.0, 9.924, 0.0], [-2.005, 2.835, 0.0], [4.01, 4.253, 0.0], [-2.005, 8.506, 0.0], [-4.01, 4.253, 0.0], [2.005, 8.506, 0.0], [0.0, 4.253, 0.0], [4.01, 5.671, 2.005], [-6.015, 7.088, 2.005], [0.0, 5.671, 2.005], [-2.005, 1.418, 2.005], [0.0, 0.0, 2.005], [-2.005, 7.088, 2.005], [-4.01, 5.671, 2.005], [2.005, 7.088, 2.005], [-2.005, 2.835, 4.01], [4.01, 4.253, 4.01], [2.005, 8.506, 4.01], [0.0, 4.253, 4.01], [2.005, 2.835, 4.01], [0.0, 9.924, 4.01], [-2.005, 8.506, 4.01], [-4.01, 4.253, 4.01], [0.0, 5.671, 6.015], [-2.005, 1.418, 6.015], [-4.01, 5.671, 6.015], [2.005, 7.088, 6.015], [4.01, 5.671, 6.015], [-6.015, 7.088, 6.015], [0.0, 0.0, 6.015], [-2.005, 7.088, 6.015], [0.0, 9.913, 7.976], [3.985, 4.24, 8.026], [0.02, 4.231, 8.014], [-4.002, 4.301, 8.097], [-2.004, 8.506, 8.007], [2.004, 2.772, 8.044], [2.023, 8.526, 8.019], [-2.011, 2.866, 7.996], [3.938, 5.782, 9.932], [-0.006, 5.693, 9.966], [0.079, 11.128, 10.075], [-4.019, 5.627, 10.265], [-6.045, 7.07, 10.078], [5.994, 7.121, 10.026], [-2.014, 7.165, 10.091], [1.933, 7.242, 10.167], [-2.892, 3.424, 11.647], [-1.539, 9.398, 11.532], [4.06, 4.701, 12.185], [-0.161, 4.272, 12.208], [1.404, 9.514, 12.198], [2.149, 2.884, 12.219], [-0.59, 1.512, 12.266], [-1.4, 6.487, 12.68], [1.9, 6.216, 12.696], [-4.178, 5.595, 13.237], [3.426, 8.578, 13.756], [-6.625, 6.332, 13.699], [-3.203, 8.689, 13.992], [-0.41, 8.552, 14.145], [4.848, 6.398, 14.197], [1.564, 7.133, 15.548], [-5.145, 7.215, 15.697], [-1.914, 6.785, 15.739], [-0.471, 1.429, 15.492], [1.476, 10.093, 15.639], [0.026, 4.466, 15.16], [-3.177, 4.008, 15.767], [3.046, 4.545, 16.034], [-1.743, 10.086, 16.127], [-1.734, 2.622, 18.002], [3.073, 8.29, 17.988], [1.37, 2.705, 17.998], [-3.408, 8.302, 18.03], [-0.093, 8.287, 17.976], [-1.696, 5.637, 18.471], [-4.893, 5.624, 18.275], [1.44, 5.692, 18.416], [4.661, 5.699, 18.414], [7.972, 5.693, 18.345], [-0.119, 3.847, 20.494], [-3.39, 3.878, 20.402], [3.087, 3.867, 20.518], [-1.698, 9.55, 20.354], [1.485, 9.587, 20.446], [-0.115, 6.883, 20.914], [-3.378, 6.896, 20.847], [3.07, 6.901, 20.808], [6.329, 6.907, 20.777], [1.541, 1.265, 20.897]]}, "structure_relaxed_in_r2scan": {"lattice_angstrom": [[8.019, 5.671, 0.0], [-8.019, 5.671, 0.0], [5.509, -0.966, 37.898]], "species": ["Mg", "Mg", "Mg", "Mg", "Mg", "Mg", "Mg", "Mg", "Mg", "Mg", "As", "Mg", "As", "Ga", "As", "As", "Mg", "Mg", "Mg", "Mg", "Mg", "As", "As", "As", "As", "Ga", "Ga", "Ga", "Ga", "Ga", "Ga", "Ga", "Ga", "As", "As", "As", "As", "Ga", "As", "Ga", "As", "Ga", "As", "Ga", "As", "Ga", "As", "Ga", "As", "Ga", "As", "Ga", "As", "Ga", "As", "Ga", "As", "Ga", "As", "Ga", "As", "Ga", "As", "Ga", "As", "Ga", "As", "Ga", "As", "Ga", "As", "Ga", "As", "Ga", "As", "Ga", "As", "Ga", "As", "Ga", "As", "Ga", "As", "Ga", "As", "Ga", "As", "Ga", "As", "Ga", "As", "Ga", "As", "As", "As", "As", "As", "Ga", "Ga", "Ga", "Ga", "Ga", "Ga", "Ga", "Ga", "As", "As", "As", "As", "Mg", "Mg", "As", "As", "Mg", "Mg", "Mg", "Mg", "Mg", "Mg", "As", "As", "Mg", "Ga", "Mg", "Mg", "Mg", "Mg", "Mg", "Mg", "Mg", "Mg", "Mg", "Mg", "Mg", "Mg", "Mg", "Mg", "Mg", "Mg", "Mg", "Mg", "Mg", "Mg", "Mg", "Mg", "Mg", "Mg", "Mg", "Mg", "Mg", "Mg", "Mg", "Mg"], "cartesian_positions_angstrom": [[-3.844, 6.042, -14.776], [2.408, 6.267, -14.977], [-7.366, 5.99, -15.004], [-0.789, 6.158, -14.906], [0.757, 3.646, -14.811], [4.052, 3.619, -14.727], [5.684, 6.198, -14.66], [-0.749, 9.052, -14.795], [-2.328, 3.478, -14.369], [2.415, 9.148, -14.52], [2.324, 1.874, -13.813], [-2.283, 7.953, -12.452], [-4.17, 4.49, -12.384], [-0.434, 10.298, -12.441], [4.758, 4.794, -12.293], [0.126, 4.669, -12.276], [3.942, 7.483, -12.303], [-0.163, 1.802, -12.371], [0.776, 7.554, -12.471], [2.458, 3.527, -11.795], [-2.048, 4.011, -11.039], [-2.015, 7.016, -10.051], [2.066, 7.184, -10.1], [-6.095, 7.23, -10.085], [6.047, 7.227, -10.02], [-4.184, 5.726, -10.116], [-0.012, 11.276, -10.14], [4.085, 5.698, -9.958], [0.111, 5.72, -9.939], [-1.99, 8.461, -8.055], [2.007, 8.52, -8.029], [1.999, 2.803, -8.009], [-2.024, 2.877, -7.966], [-4.042, 4.295, -8.055], [-0.01, 9.931, -8.056], [4.025, 4.223, -8.011], [0.021, 4.246, -7.986], [-4.01, 5.671, -6.015], [2.005, 7.088, -6.015], [0.0, 0.0, -6.015], [-2.005, 7.088, -6.015], [0.0, 5.671, -6.015], [-2.005, 1.418, -6.015], [4.01, 5.671, -6.015], [2.005, 1.418, -6.015], [-2.005, 8.506, -4.01], [-4.01, 4.253, -4.01], [2.005, 2.835, -4.01], [0.0, 9.924, -4.01], [2.005, 8.506, -4.01], [0.0, 4.253, -4.01], [-2.005, 2.835, -4.01], [4.01, 4.253, -4.01], [-8.019, 5.671, -2.005], [-2.005, 7.088, -2.005], [4.01, 5.671, -2.005], [2.005, 1.418, -2.005], [-4.01, 5.671, -2.005], [2.005, 7.088, -2.005], [0.0, 5.671, -2.005], [6.015, 7.088, -2.005], [2.005, 2.835, 0.0], [0.0, 9.924, 0.0], [-2.005, 2.835, 0.0], [4.01, 4.253, 0.0], [-2.005, 8.506, 0.0], [-4.01, 4.253, 0.0], [2.005, 8.506, 0.0], [0.0, 4.253, 0.0], [4.01, 5.671, 2.005], [-6.015, 7.088, 2.005], [0.0, 5.671, 2.005], [-2.005, 1.418, 2.005], [0.0, 0.0, 2.005], [-2.005, 7.088, 2.005], [-4.01, 5.671, 2.005], [2.005, 7.088, 2.005], [-2.005, 2.835, 4.01], [4.01, 4.253, 4.01], [2.005, 8.506, 4.01], [0.0, 4.253, 4.01], [2.005, 2.835, 4.01], [0.0, 9.924, 4.01], [-2.005, 8.506, 4.01], [-4.01, 4.253, 4.01], [0.0, 5.671, 6.015], [-2.005, 1.418, 6.015], [-4.01, 5.671, 6.015], [2.005, 7.088, 6.015], [4.01, 5.671, 6.015], [-6.015, 7.088, 6.015], [0.0, 0.0, 6.015], [-2.005, 7.088, 6.015], [-0.006, 9.926, 7.97], [3.984, 4.244, 8.019], [0.027, 4.234, 7.996], [-3.996, 4.298, 8.069], [-2.001, 8.509, 8.012], [2.008, 2.769, 8.052], [2.016, 8.535, 8.021], [-2.002, 2.866, 8.002], [3.946, 5.79, 9.931], [0.005, 5.681, 9.96], [0.061, 11.144, 10.092], [-3.993, 5.613, 10.244], [-6.025, 7.05, 10.059], [6.002, 7.122, 10.018], [-1.998, 7.155, 10.067], [1.938, 7.248, 10.156], [-2.875, 3.439, 11.638], [-1.534, 9.365, 11.538], [4.051, 4.69, 12.158], [-0.15, 4.27, 12.128], [1.384, 9.527, 12.243], [2.14, 2.878, 12.186], [-0.629, 1.552, 12.328], [-1.358, 6.451, 12.748], [1.881, 6.212, 12.716], [-4.168, 5.599, 13.239], [3.46, 8.598, 13.728], [-6.606, 6.358, 13.662], [-3.207, 8.664, 13.969], [-0.4, 8.544, 14.118], [4.854, 6.406, 14.173], [1.501, 7.123, 15.544], [-5.152, 7.212, 15.692], [-1.889, 6.82, 15.728], [-0.459, 1.392, 15.503], [1.442, 10.101, 15.643], [-0.0, 4.447, 15.448], [-3.197, 4.023, 15.779], [3.077, 4.537, 16.025], [-1.743, 10.056, 16.097], [-1.725, 2.622, 18.007], [3.076, 8.285, 17.96], [1.386, 2.691, 18.015], [-3.398, 8.306, 18.033], [-0.098, 8.288, 17.961], [-1.67, 5.608, 18.414], [-4.904, 5.619, 18.272], [1.44, 5.683, 18.369], [4.666, 5.697, 18.391], [7.957, 5.678, 18.333], [-0.11, 3.868, 20.517], [-3.366, 3.886, 20.414], [3.082, 3.881, 20.582], [-1.71, 9.578, 20.403], [1.485, 9.601, 20.466], [-0.094, 6.901, 20.922], [-3.356, 6.916, 20.858], [3.07, 6.912, 20.817], [6.318, 6.916, 20.8], [1.536, 1.27, 20.909]]}}], "notes_on_the_results": {"notes": ["in cells 1, 2, 3 and 4 the two interfaces together are rich in the semiconductor's anions, as the search could choose among a face's endings and add atoms; a real contact with fewer to draw on could have another barrier", "in all of its cells the two crystals have mixed, so the interface isn't abrupt: the barrier there is that of the mixed layer found, and not of the contact's own crystal and face, and the interface energy includes the heat of that reaction, as far as this thin cell and short search let it go", "the search could add or remove atoms at the chemical potentials given, as if from a reservoir, and the interface energy includes what that gained; had the two crystals been their only source, with pure elements left over, the same cells would give 0.10 J/m², or less if those elements reacted in turn", "the calculated gap is 0.2 to 0.4 eV narrower than the measured one"]}, "run_times": ["structure search with the learned potential PET-MAD, 4 runs (132 to 176 atoms): 666 to 837 s each on 16 vCPUs (AMD EPYC).", "r²SCAN relaxation in our DFT code, 4 runs (132 to 176 atoms): 121 to 500 s each on 16 vCPUs (AMD EPYC, Intel Xeon).", "r²SCAN single point in our DFT code (132 atoms): 511 s on 16 vCPUs (AMD EPYC).", "r²SCAN single point in our DFT code (176 atoms): 186 s on 16 vCPUs (AMD EPYC).", "r²SCAN single point in our DFT code, 2 runs (153 to 168 atoms): 150 to 161 s each on 60 vCPUs (AMD EPYC)."]}